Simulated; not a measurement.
{"formula": "Cr3Ti3Nb2O16", "space_group": "P1", "property": "effective masses", "method": {"name": "r²SCAN+U without spin–orbit coupling or phonons, as the bare bands' conductivity masses, averaged over each edge's carriers at 300 K", "program": "The DFT code and BoltzTraP2 26.3.1"}, "notes": ["A carrier's mass is the harmonic mean over directions.", "The distance to the next band is the least at one k-point, among the states within 0.1 eV of the edge.", "A density-of-states mass is that of one band with both spins which would hold as many carriers.", "The moments are held in their order, which a real crystal may have lost at 300 K. Another order, even of nearly the same energy, can halve or double a heavy mass.", "Values are capped at 50 mₑ. A heavier mass is only rough, and the interpolation's noise can make it far too light.", "These masses can depend strongly on the U, and with the same U two codes differed by a quarter in one of our tests. Real carriers in such a crystal may hop as small polarons, which are left out.", "Coordinates of k are in the reciprocal axes of the conventional cell.", "The remaining notes are on the crystal's structure and ground state.", "In our tests on oxides, the gap in r²SCAN with a U missed measured ones by 0.5 eV on average, and was about as often too wide as too narrow.", "r²SCAN+U can choose the wrong magnetic order, or give one to a crystal that really has none."], "caution": "Some of these results are doubtful; see the notes after them.", "values": {"electron_mass_mₑ": 5.7, "electron_masses_by_direction_mₑ": {"at 10° from a": 2.1, "at 10° from the normal to the ac plane": 20, "along c": "over 50"}, "electron_density_of_states_mass_mₑ": 6.4, "effective_density_of_conduction_states_at_300_K_per_cm3": 4e+20, "conduction_bottom_at": "zone-boundary point k = (0, 0.5, −0.5)", "distance_to_the_next_conduction_band_of_its_spin_eV": 1.67, "distance_to_the_conduction_bottom_of_the_other_spin_eV": 1.58, "hole_mass_mₑ": 6.3, "hole_masses_by_direction_mₑ": {"at 19° from the normal to the bc plane": 3.7, "at 4° from [011]": 8.2, "at 12° from [1−11]": 12}, "hole_density_of_states_mass_mₑ": 3.8, "effective_density_of_valence_states_at_300_K_per_cm3": 1.9e+20, "valence_top_at": "zone-boundary point k = (0.5, 0, 0)", "distance_to_the_next_valence_band_of_its_spin_eV": 0.02, "distance_to_the_valence_top_of_the_other_spin_eV": 1.22}, "structure": {"cell": {"a": 5.869, "b": 5.9, "c": 9.233, "alpha": 90.34, "beta": 90.86, "gamma": 119.73}, "sites": [["Cr", "1a", 0, 0, 0], ["Cr", "1a", 0.0145, 0.5016, 0.0127], ["Cr", "1a", 0.1745, 0.8231, 0.4996], ["Ti", "1a", 0.4932, 0.4854, 0.0052], ["Ti", "1a", 0.6684, 0.3129, 0.5102], ["Ti", "1a", 0.6585, 0.8162, 0.5113], ["Nb", "1a", 0.1522, 0.3044, 0.2879], ["Nb", "1a", 0.4874, 0.9868, 0.7896], ["O", "1a", 0.0043, 0.4819, 0.3909], ["O", "1a", 0.1603, 0.3357, 0.899], ["O", "1a", 0.1706, 0.829, 0.8915], ["O", "1a", 0.3117, 0.6188, 0.1272], ["O", "1a", 0.3175, 0.1897, 0.126], ["O", "1a", 0.3626, 0.1372, 0.6278], ["O", "1a", 0.3617, 0.7008, 0.6289], ["O", "1a", 0.4904, 0.4816, 0.3912], ["O", "1a", 0.5113, -0.0091, 0.3965], ["O", "1a", 0.657, 0.8247, 0.8911], ["O", "1a", 0.6616, 0.3174, 0.8926], ["O", "1a", 0.7946, 0.133, 0.6298], ["O", "1a", 0.8375, 0.6549, 0.5994], ["O", "1a", 0.8445, 0.6629, 0.0947], ["O", "1a", 0.8833, 0.1915, 0.1268], ["O", "1a", 0.9999, 0.9882, 0.389]], "relaxed_in": "r²SCAN+U (U = 1 eV on Cr and 1.4 eV on Ti)", "starting_structure": "a calculated one from the Materials Project"}, "ground_state": {"method": "r²SCAN+U", "program": "dft", "energy_above_hull_meV_per_atom": 113, "magnetic_order": "ferromagnetic", "kind_of_order_is_decided_in_this_method": false}, "notes_on_the_results": {"notes": ["Electrons, whose edge lies at the zone-boundary point k = (0, 0.5, −0.5): 2.13 mₑ at 10° from a, 19.5 at 10° from the normal to the ac plane and 850 along c, with a harmonic mean of 5.74. Their density-of-states mass, that of one band with both spins which would hold as many carriers as all their valleys do, is 6.36 mₑ. At the edge's own wavevector, the next band of its spin lies 1.79 eV higher. Among the states within 0.1 eV of the edge, that vertical distance falls to about 1.67 eV. The other spin's edge lies about 1.58 eV higher.", "The gap of these bands, 0.50 eV, is well under HSE06's, 1.94, but HSE06 can overstate the gaps of such compounds, so either may be the nearer.", "The real crystal may be a metal, without these band edges.", "The remaining notes are on the crystal's structure and ground state.", "The magnetic order is undecided, since the lowest states are too close to rank with confidence.", "The gap depends on the order: in r²SCAN+U and on the same k-points, another state, with opposed spins and no net moment, has a gap that is 0.05 eV wider."], "on_the_method": {"known_error": "We have no test on magnets or on bands as narrow as its electrons' and holes', whose masses depend strongly on the functional and the U, and whose real carriers often hop as small polarons."}}, "run_times": {"this_property": ["r²SCAN+U single point with band energies, 5 runs (24 atoms, 192 k-points, spin-polarised): from 44 s (bands at 1 k-point) to 2.9 min (bands at 320 k-points) on 16 vCPUs (AMD EPYC), summing to 11 min.", "BoltzTraP2, band interpolation and Boltzmann transport (24 atoms, 7 bands, 357 irreducible k-points): 4 s on 4 vCPUs (AMD EPYC).", "Together these used 2.9 vCPU-hours."]}}